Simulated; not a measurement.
{"formula": "C10H4O9Sr2", "space_group": "C2/c", "property": "band gap", "method": {"name": "HSE06, without phonons or spin–orbit coupling, but for the values that name the coupling", "program": "dft", "known_error": "In our tests on crystals other than halides to which it gave 4 to 6 eV, HSE06 missed 14 measured band gaps by 0.4 eV on average, nearly always too narrow, and 28 edges of absorption by as much, either way."}, "notes": ["Coordinates of k are in the reciprocal axes of the conventional cell."], "structure": {"cell": {"a": 8.129, "b": 17.198, "c": 7.614, "beta": 98.36}, "sites": [["Sr", "4e", 0, 0.1682, 0.25], ["Sr", "4e", 0, 0.7785, 0.25], ["H", "8f", 0.0597, 0.0229, 0.8366], ["H", "8f", 0.2245, 0.0254, 0.584], ["C", "8f", 0.0532, 0.423, 0.4778], ["C", "8f", 0.1046, 0.4378, 0.977], ["C", "8f", 0.1151, 0.3427, 0.4444], ["C", "8f", 0.1551, 0.486, 0.4558], ["C", "8f", 0.2288, 0.3778, 0.9438], ["O", "4e", 0, 0.0128, 0.25], ["O", "8f", 0.0106, 0.2878, 0.4414], ["O", "8f", 0.1288, 0.1183, 0.9625], ["O", "8f", 0.1998, 0.3318, 0.8142], ["O", "8f", 0.236, 0.1645, 0.5795]], "relaxed_in": "r²SCAN+rVV10", "starting_structure": "a measured one from the Crystallography Open Database"}, "values": {"band_gap_eV": 4.19, "gap_type": "direct", "valence_top_at": "zone-boundary point k = (0, 1, 0)", "conduction_bottom_at": "zone-boundary point k = (0, 1, 0)", "least_direct_gap_eV": 4.19, "band_gap_with_spin_orbit_eV": 4.19}, "ground_state": {"method": "r²SCAN+rVV10", "program": "dft", "energy_above_hull_meV_per_atom": 137, "band_gap_eV": 3.27, "magnetic_order": "none"}, "notes_on_the_results": {"notes": ["The valence bands are as high at a point near k = (0.23, 1, −0.02), to within 0.01 eV.", "Spin–orbit coupling doesn't change the gap in r²SCAN on this structure, and so is taken not to change HSE06's."]}, "run_times": {"this_property": ["HSE06 single point with band energies (50 atoms, 12 k-points, bands at 5 k-points): 32 s on 16 vCPUs (AMD EPYC).", "r²SCAN single point, 2 runs (50 atoms): 8 s (3×3×3 k-mesh) and 19 s (90 k-points) on 16 vCPUs (AMD EPYC).", "r²SCAN single point with band energies, 3 runs (50 atoms, 3×3×3 k-mesh): from 14 s (bands at 23 k-points) to 29 s (bands at 66 k-points) on 16 vCPUs (AMD EPYC), summing to 61 s.", "r²SCAN+SOC single point with band energies (50 atoms, 3×3×3 k-mesh, with a search for the band edges over many further k-points): 31 s on 16 vCPUs (AMD EPYC).", "Together these used 40 vCPU-minutes.", "Of these, the runs added for a study of the band edges with spin–orbit coupling (methods run: r²SCAN, r²SCAN+SOC) used 32 vCPU-minutes.", "A calculation may also rest on runs that weren't added for it."]}}